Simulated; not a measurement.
{"material": "Pd₂B on 4H-SiC(000-1)", "family": "contacts to silicon carbide", "design": {"semiconductor": "4H-SiC", "face": "(000-1)", "contact": "Pd2B"}, "name": "Pd₂B on 4H-SiC(000-1)", "semiconductor": "4H-SiC", "semiconductor_face": "(000-1)", "contact": "Pd2B", "contact_structure": "relaxed from COD 1511294", "contact_space_group": "Pnnm", "spin": "none, so any magnetic order is left out", "terminating_element": null, "segregated_element": null, "method": "Periodic cells of alternating semiconductor and contact, each with two interfaces and its own orientation of the contact, which takes the strain. The learned potential PET-MAD chose each cell's endings and arrangement. Our DFT code then relaxed all but the semiconductor's middle in r²SCAN (PAW, 480 eV). A barrier joins r²SCAN's Fermi level to the bulk's HSE06 band edges through the electrostatic potential in that middle, with spin–orbit coupling in the valence edge. It is the named face's, and the interface energy is the mean of that face's and the opposite one's. The interface energy is against the bulk semiconductor and the strained contact, whose strain energy is the learned potential's, at the chemical potentials given, which are in the middle of any range that is left free, and against the pure element for any added atoms. That with no reservoir has each cell at the potentials that favour it least, of those that the two crystals allow. A relaxation has settled once its forces are under 0.12 eV/Å and the next step promises under 0.03 eV, or once they are under 0.35 eV/Å and two steps have gained under 0.03 eV.", "check_against_measurements": {"summary": "This method failed its comparison with measurements on such contacts. Against 8 published barriers of cleanly laid or reacted contacts on bare 6H-SiC, it was 0.39 eV off (root mean square), and 0.18 eV too high on average. Seven more, on oxygen-covered 3C-SiC, were 0.71 eV too low. Over all 15, the difference between two contacts was 0.51 eV off, which is worse than the 0.41 eV of predicting none, and had the right sign in only 12 of 23 pairs that differ by 0.2 eV or more. Most compounds, and interface energies, are unchecked. The calculated gaps are 0.11 to 0.14 eV under the measured ones in Hara's thesis (Kyoto University). So these values are this method's, and aren't known to be a real contact's.", "properties": {}}, "notes": ["on this polar face the barrier is rough, as the potential's slope in the semiconductor's middle is followed in a straight line to the face", "every interface is clean and at 0 K; the search lets the outer 3 to 4 Å of each crystal mix, which for a reactive metal can take up most or all of the contact, as that may be only 11 Å thick", "the search is short and can miss the lowest arrangement, and the barriers have no image lowering or band bending", "the k-mesh is shifted to leave out the zone's centre, so states at a band's very edge aren't sampled; a negative barrier means that the Fermi level lies in the band, and its size is rough", "VASP supplied the band edges' small steps from the k-mesh to the true extrema, and the spin–orbit shift", "the search could add or remove outer atoms, so the element that meets the contact needn't be the one that usually ends this face"], "electron_barrier_eV": 0.72, "hole_barrier_eV": 2.41, "hse06_band_gap_eV": 3.14, "interface_energy_J_per_m2": 1.2, "interface_energy_with_no_reservoir_J_per_m2": 1.85, "values_are": "means over the cells", "cells_without_a_result": 0, "barrier_standard_error_eV": 0.33, "barrier_standard_error_is": "from these cells' scatter", "chemical_potentials_against_the_elements_eV": {"Si": -0.36, "C": -0.36, "Pd": -0.21, "B": -0.43}, "cells": [{"contact_face": "(100)", "contact_strains_percent": [3.7, -2.2], "area_angstrom2": 32.8, "formula": "C32B10Pd24Si36", "electron_barrier_eV": 0.39, "hole_barrier_eV": 2.75, "interface_energy_J_per_m2": 1.13, "rough_electron_barrier_at_the_opposite_face_eV": 1.72, "k_mesh": [6, 6, 1], "largest_force_eV_per_angstrom": 0.123, "relaxation_settled": true, "thickest_mixed_layer_angstrom": 0.0, "contact_atoms": 34, "contact_atoms_over_3.6_angstrom_from_the_semiconductors": 24, "structure_from_the_learned_potential": {"lattice_angstrom": [[6.152, 0.0, 0.0], [3.076, 5.327, 0.0], [1.628, -0.836, 35.792]], "species": ["Pd", "Pd", "Pd", "Pd", "B", "B", "Pd", "Pd", "Pd", "Pd", "Si", "Si", "Si", "Si", "C", "C", "C", "C", "Si", "Si", "Si", "Si", "C", "C", "C", "C", "Si", "Si", "Si", "Si", "C", "C", "C", "C", "Si", "Si", "Si", "Si", "C", "C", "C", "C", "Si", "Si", "Si", "Si", "C", "C", "C", "C", "Si", "Si", "Si", "Si", "C", "C", "C", "C", "Si", "Si", "Si", "Si", "C", "C", "C", "C", "Si", "Si", "Si", "Si", "C", "C", "C", "C", "Si", "Si", "Si", "Si", "Pd", "Pd", "Pd", "Pd", "B", "B", "Pd", "Pd", "Pd", "Pd", "B", "B", "Pd", "Pd", "Pd", "Pd", "B", "B", "Pd", "Pd", "Pd", "Pd", "B", "B"], "cartesian_positions_angstrom": [[4.57, 4.414, -15.123], [6.108, 1.75, -15.124], [3.112, 1.795, -15.081], [7.725, 4.459, -15.08], [2.978, 3.494, -13.804], [4.516, 0.831, -13.804], [4.639, 2.679, -12.803], [0.023, 0.014, -12.803], [7.573, 2.598, -12.768], [6.034, 5.265, -12.768], [1.534, 2.664, -10.41], [6.147, 5.328, -10.41], [4.622, 2.671, -10.4], [0.008, 0.008, -10.4], [3.075, 3.553, -9.777], [4.613, 0.89, -9.777], [6.156, 3.556, -9.757], [1.542, 0.893, -9.756], [3.075, 3.555, -7.878], [4.613, 0.891, -7.878], [6.152, 3.555, -7.869], [1.539, 0.892, -7.869], [3.076, 1.78, -7.253], [7.69, 4.443, -7.253], [6.15, 1.778, -7.253], [4.612, 4.442, -7.252], [3.077, 1.778, -5.356], [4.614, 4.441, -5.355], [6.152, 1.777, -5.356], [7.691, 4.442, -5.356], [4.614, 0.89, -4.722], [6.152, 3.553, -4.723], [1.538, 0.89, -4.723], [3.076, 3.553, -4.722], [4.614, 0.888, -2.832], [6.152, 3.552, -2.832], [1.538, 0.888, -2.832], [3.076, 3.552, -2.832], [0.0, 0.0, -2.209], [7.69, 2.664, -2.209], [6.152, 5.327, -2.209], [4.614, 2.664, -2.209], [0.0, 0.0, -0.315], [7.69, 2.664, -0.315], [6.152, 5.327, -0.315], [4.614, 2.664, -0.315], [4.614, 0.888, 0.315], [6.152, 3.552, 0.315], [1.538, 0.888, 0.315], [3.076, 3.552, 0.315], [4.614, 0.888, 2.203], [6.152, 3.552, 2.203], [1.538, 0.888, 2.203], [3.076, 3.552, 2.203], [3.076, 1.776, 2.826], [4.614, 4.44, 2.826], [6.152, 1.776, 2.826], [7.69, 4.44, 2.826], [3.073, 1.774, 4.712], [4.614, 4.441, 4.715], [6.154, 1.775, 4.715], [7.689, 4.439, 4.711], [4.613, 0.888, 5.351], [6.152, 3.551, 5.36], [1.538, 0.888, 5.37], [3.076, 3.55, 5.351], [4.61, 0.882, 7.221], [3.069, 3.549, 7.221], [6.158, 3.554, 7.238], [1.538, 0.886, 7.256], [6.145, -0.006, 7.859], [4.612, 2.661, 7.865], [1.54, 2.664, 7.878], [3.079, -0.001, 7.878], [9.062, 5.227, 9.725], [4.575, 2.642, 9.726], [7.745, 2.784, 9.761], [6.285, 5.31, 9.761], [1.478, 0.849, 11.144], [6.088, 3.508, 11.276], [3.17, 3.529, 11.435], [4.648, 0.974, 11.431], [0.026, 0.01, 12.708], [4.634, 2.67, 12.831], [7.641, 4.412, 13.677], [3.003, 1.732, 13.71], [4.637, 4.475, 13.75], [6.198, 1.771, 13.749], [3.142, 0.032, 14.942], [1.6, 2.705, 14.941], [1.65, 0.951, 16.083], [6.26, 3.611, 16.066], [4.73, 0.951, 16.043], [3.19, 3.619, 16.043], [4.657, 2.689, 17.232], [0.047, 0.027, 17.234], [4.622, 4.442, 18.367], [6.158, 1.782, 18.367], [3.078, 1.778, 18.398], [7.69, 4.441, 18.394], [3.143, 0.039, 19.581], [1.604, 2.704, 19.581]]}, "structure_relaxed_in_r2scan": {"lattice_angstrom": [[6.152, 0.0, 0.0], [3.076, 5.327, 0.0], [1.672, -0.807, 35.74]], "species": ["Pd", "Pd", "Pd", "Pd", "B", "B", "Pd", "Pd", "Pd", "Pd", "Si", "Si", "Si", "Si", "C", "C", "C", "C", "Si", "Si", "Si", "Si", "C", "C", "C", "C", "Si", "Si", "Si", "Si", "C", "C", "C", "C", "Si", "Si", "Si", "Si", "C", "C", "C", "C", "Si", "Si", "Si", "Si", "C", "C", "C", "C", "Si", "Si", "Si", "Si", "C", "C", "C", "C", "Si", "Si", "Si", "Si", "C", "C", "C", "C", "Si", "Si", "Si", "Si", "C", "C", "C", "C", "Si", "Si", "Si", "Si", "Pd", "Pd", "Pd", "Pd", "B", "B", "Pd", "Pd", "Pd", "Pd", "B", "B", "Pd", "Pd", "Pd", "Pd", "B", "B", "Pd", "Pd", "Pd", "Pd", "B", "B"], "cartesian_positions_angstrom": [[4.468, 4.355, -15.15], [6.007, 1.692, -15.15], [2.993, 1.727, -15.02], [7.607, 4.392, -15.021], [2.929, 3.466, -13.825], [4.468, 0.803, -13.825], [4.577, 2.642, -12.797], [-0.038, -0.022, -12.797], [7.491, 2.548, -12.736], [5.952, 5.213, -12.736], [1.531, 2.659, -10.401], [6.144, 5.323, -10.401], [4.624, 2.669, -10.421], [0.011, 0.006, -10.421], [3.075, 3.551, -9.776], [4.613, 0.887, -9.777], [6.155, 3.553, -9.746], [1.542, 0.889, -9.746], [3.073, 3.55, -7.881], [4.611, 0.888, -7.881], [6.154, 3.553, -7.864], [1.541, 0.891, -7.864], [3.078, 1.778, -7.24], [7.692, 4.442, -7.242], [6.15, 1.775, -7.245], [4.611, 4.439, -7.247], [3.077, 1.777, -5.351], [4.613, 4.439, -5.356], [6.151, 1.776, -5.355], [7.69, 4.44, -5.353], [4.615, 0.888, -4.715], [6.151, 3.552, -4.717], [1.537, 0.887, -4.717], [3.077, 3.553, -4.715], [4.614, 0.888, -2.832], [6.152, 3.552, -2.832], [1.538, 0.888, -2.832], [3.076, 3.552, -2.832], [0.0, 0.0, -2.209], [7.69, 2.664, -2.209], [6.152, 5.327, -2.209], [4.614, 2.664, -2.209], [0.0, 0.0, -0.315], [7.69, 2.664, -0.315], [6.152, 5.327, -0.315], [4.614, 2.664, -0.315], [4.614, 0.888, 0.315], [6.152, 3.552, 0.315], [1.538, 0.888, 0.315], [3.076, 3.552, 0.315], [4.614, 0.888, 2.203], [6.152, 3.552, 2.203], [1.538, 0.888, 2.203], [3.076, 3.552, 2.203], [3.076, 1.776, 2.826], [4.614, 4.44, 2.826], [6.152, 1.776, 2.826], [7.69, 4.44, 2.826], [3.074, 1.776, 4.712], [4.612, 4.439, 4.715], [6.15, 1.776, 4.716], [7.688, 4.44, 4.713], [4.61, 0.887, 5.353], [6.152, 3.553, 5.357], [1.538, 0.888, 5.358], [3.073, 3.551, 5.352], [4.609, 0.886, 7.233], [3.07, 3.549, 7.233], [6.154, 3.553, 7.241], [1.537, 0.89, 7.242], [6.146, -0.0, 7.857], [4.613, 2.662, 7.859], [1.536, 2.664, 7.877], [3.074, 0.001, 7.884], [9.198, 5.327, 9.723], [4.622, 2.659, 9.721], [7.692, 2.677, 9.76], [6.164, 5.33, 9.767], [1.503, 0.868, 11.242], [6.122, 3.539, 11.254], [3.118, 3.56, 11.292], [4.632, 0.921, 11.314], [-0.036, -0.018, 12.728], [4.579, 2.648, 12.75], [7.612, 4.395, 13.663], [2.991, 1.731, 13.672], [4.604, 4.442, 13.702], [6.15, 1.772, 13.695], [3.087, 0.009, 14.903], [1.546, 2.671, 14.905], [1.6, 0.926, 16.051], [6.212, 3.59, 16.043], [4.662, 0.917, 16.017], [3.12, 3.581, 16.021], [4.624, 2.672, 17.174], [0.01, 0.008, 17.177], [4.573, 4.417, 18.321], [6.11, 1.756, 18.321], [3.059, 1.768, 18.38], [7.669, 4.43, 18.376], [3.086, 0.008, 19.511], [1.549, 2.673, 19.511]]}}, {"contact_face": "(001)", "contact_strains_percent": [3.7, -2.1], "area_angstrom2": 49.2, "formula": "C48B16Pd42Si55", "electron_barrier_eV": 1.05, "hole_barrier_eV": 2.08, "interface_energy_J_per_m2": 1.26, "rough_electron_barrier_at_the_opposite_face_eV": 1.33, "k_mesh": [6, 4, 1], "largest_force_eV_per_angstrom": 0.094, "relaxation_settled": true, "thickest_mixed_layer_angstrom": 0.5, "contact_atoms": 58, "contact_atoms_over_3.6_angstrom_from_the_semiconductors": 42, "structure_from_the_learned_potential": {"lattice_angstrom": [[4.614, 2.664, 0.0], [-4.614, 7.991, 0.0], [0.259, -2.53, 38.344]], "species": ["Pd", "Pd", "Pd", "B", "B", "Pd", "Pd", "Pd", "Pd", "B", "Pd", "B", "Pd", "Pd", "Pd", "Si", "Pd", "Pd", "Si", "Si", "Si", "Si", "Si", "Si", "C", "C", "C", "C", "C", "C", "Si", "Si", "Si", "Si", "Si", "Si", "C", "C", "C", "C", "C", "C", "Si", "Si", "Si", "Si", "Si", "Si", "C", "C", "C", "C", "C", "C", "Si", "Si", "Si", "Si", "Si", "Si", "C", "C", "C", "C", "C", "C", "Si", "Si", "Si", "Si", "Si", "Si", "C", "C", "C", "C", "C", "C", "Si", "Si", "Si", "Si", "Si", "Si", "C", "C", "C", "C", "C", "C", "Si", "Si", "Si", "Si", "Si", "Si", "C", "C", "C", "C", "C", "C", "Si", "Si", "Si", "Si", "Si", "Si", "C", "C", "C", "C", "C", "C", "Si", "Si", "Si", "Si", "Si", "Si", "Pd", "Pd", "Pd", "Pd", "Pd", "B", "Pd", "B", "Pd", "Pd", "Pd", "B", "Pd", "Pd", "Pd", "B", "Pd", "B", "B", "Pd", "Pd", "Pd", "Pd", "B", "B", "Pd", "Pd", "Pd", "Pd", "B", "B", "Pd", "Pd", "Pd", "Pd", "B", "B", "Pd", "Pd", "Pd", "Pd"], "cartesian_positions_angstrom": [[1.038, 6.74, -15.892], [-3.342, 6.952, -15.859], [-0.976, 2.896, -15.834], [-2.35, 8.899, -15.871], [0.105, 4.773, -15.837], [3.3, 2.803, -15.693], [-1.354, 5.383, -14.53], [-0.996, 8.115, -14.487], [1.0, 1.524, -14.294], [1.148, 8.158, -14.273], [1.302, 4.446, -14.17], [3.423, 4.324, -14.128], [-3.933, 7.082, -12.865], [-0.866, 3.144, -12.717], [1.198, 6.889, -12.674], [-2.132, 8.684, -12.561], [2.921, 3.016, -12.429], [-1.408, 6.222, -12.074], [-1.511, 2.645, -10.47], [-0.013, 10.639, -10.472], [1.512, 7.984, -10.454], [1.586, 2.672, -10.401], [0.001, 5.337, -10.392], [-1.557, 8.016, -10.311], [0.023, 3.555, -9.816], [1.556, 6.202, -9.812], [-0.0, 8.879, -9.77], [1.497, 0.904, -9.749], [3.097, 3.569, -9.732], [-1.559, 6.212, -9.727], [1.543, 6.212, -7.888], [0.006, 3.552, -7.886], [0.004, 8.885, -7.87], [3.082, 3.556, -7.855], [1.522, 0.896, -7.86], [-1.543, 6.214, -7.85], [-1.536, 4.434, -7.265], [1.536, 4.443, -7.261], [0.005, 7.102, -7.263], [-1.539, 9.767, -7.254], [-0.002, 1.789, -7.243], [-3.079, 7.108, -7.246], [-1.538, 9.768, -5.352], [-0.0, 1.782, -5.346], [0.003, 7.104, -5.356], [-3.078, 7.106, -5.348], [1.536, 4.443, -5.355], [-1.536, 4.438, -5.356], [-0.0, 8.878, -4.724], [1.538, 0.89, -4.722], [1.539, 6.217, -4.726], [-1.537, 6.215, -4.728], [3.074, 3.554, -4.725], [0.0, 3.556, -4.722], [0.0, 8.879, -2.832], [1.538, 0.888, -2.832], [1.538, 6.215, -2.832], [-1.538, 6.215, -2.832], [3.076, 3.552, -2.832], [0.0, 3.552, -2.832], [-3.076, 5.327, -2.209], [-1.538, 7.991, -2.209], [-1.538, 2.664, -2.209], [0.0, 5.327, -2.209], [0.0, 0.0, -2.209], [1.538, 2.664, -2.209], [-3.076, 5.327, -0.315], [-1.538, 7.991, -0.315], [-1.538, 2.664, -0.315], [0.0, 5.327, -0.315], [0.0, 0.0, -0.315], [1.538, 2.664, -0.315], [0.0, 8.879, 0.315], [1.538, 0.888, 0.315], [1.538, 6.215, 0.315], [-1.538, 6.215, 0.315], [3.076, 3.552, 0.315], [0.0, 3.552, 0.315], [0.0, 8.879, 2.203], [1.538, 0.888, 2.203], [1.538, 6.215, 2.203], [-1.538, 6.215, 2.203], [3.076, 3.552, 2.203], [0.0, 3.552, 2.203], [-1.538, 9.767, 2.826], [0.0, 1.776, 2.826], [0.0, 7.103, 2.826], [-3.076, 7.103, 2.826], [1.538, 4.44, 2.826], [-1.538, 4.44, 2.826], [-1.533, 9.762, 4.722], [0.003, 1.778, 4.708], [-0.007, 7.103, 4.726], [-3.08, 7.101, 4.733], [1.541, 4.437, 4.705], [-1.539, 4.444, 4.712], [-0.001, 8.872, 5.396], [1.537, 0.892, 5.361], [1.537, 6.216, 5.33], [-1.545, 6.214, 5.384], [3.084, 3.549, 5.336], [0.0, 3.553, 5.332], [1.542, 6.2, 7.198], [3.088, 3.557, 7.21], [0.002, 3.555, 7.206], [1.53, 0.908, 7.247], [-1.547, 6.2, 7.285], [-0.002, 8.865, 7.303], [-1.526, 2.666, 7.816], [1.546, 2.698, 7.84], [0.01, 5.316, 7.844], [-0.001, 0.007, 7.886], [-1.57, 7.988, 7.909], [1.539, 7.946, 7.923], [1.592, 3.075, 9.69], [2.865, 5.274, 9.694], [0.337, 5.239, 9.699], [0.122, 0.084, 9.769], [-1.837, 8.03, 9.774], [1.549, 7.548, 9.791], [3.033, 1.91, 11.097], [0.079, 2.012, 11.119], [-0.291, 7.003, 11.138], [-1.247, 4.457, 11.279], [-3.173, 6.697, 11.313], [-1.809, 6.115, 12.944], [1.195, 4.151, 12.954], [0.393, 2.26, 13.205], [-1.243, 8.224, 13.291], [1.461, 7.112, 13.27], [3.863, 3.161, 13.364], [1.49, 5.503, 14.565], [-3.284, 6.873, 14.625], [-0.686, 5.698, 14.629], [-0.987, 2.942, 14.671], [-0.79, 9.607, 14.757], [1.616, 1.792, 14.785], [-2.031, 6.284, 16.186], [0.249, 2.346, 16.278], [1.607, 7.017, 16.208], [3.928, 3.055, 16.311], [-0.988, 8.201, 16.302], [1.318, 4.233, 16.234], [-0.864, 9.627, 17.852], [1.423, 5.646, 17.789], [-0.737, 5.706, 17.776], [1.577, 1.735, 17.832], [-3.302, 6.864, 17.781], [-1.02, 2.873, 17.845], [-2.019, 6.288, 19.34], [0.282, 2.295, 19.387], [1.58, 7.041, 19.358], [3.882, 3.028, 19.416], [-1.019, 8.212, 19.392], [1.276, 4.238, 19.37], [-0.873, 9.569, 20.997], [1.449, 5.656, 20.934], [-0.738, 5.766, 20.924], [1.588, 1.691, 20.922], [-3.336, 6.868, 20.898], [-0.992, 2.894, 20.931]]}, "structure_relaxed_in_r2scan": {"lattice_angstrom": [[4.614, 2.664, 0.0], [-4.614, 7.991, 0.0], [0.3, -2.538, 38.305]], "species": ["Pd", "Pd", "Pd", "B", "B", "Pd", "Pd", "Pd", "Pd", "B", "Pd", "B", "Pd", "Pd", "Pd", "Si", "Pd", "Pd", "Si", "Si", "Si", "Si", "Si", "Si", "C", "C", "C", "C", "C", "C", "Si", "Si", "Si", "Si", "Si", "Si", "C", "C", "C", "C", "C", "C", "Si", "Si", "Si", "Si", "Si", "Si", "C", "C", "C", "C", "C", "C", "Si", "Si", "Si", "Si", "Si", "Si", "C", "C", "C", "C", "C", "C", "Si", "Si", "Si", "Si", "Si", "Si", "C", "C", "C", "C", "C", "C", "Si", "Si", "Si", "Si", "Si", "Si", "C", "C", "C", "C", "C", "C", "Si", "Si", "Si", "Si", "Si", "Si", "C", "C", "C", "C", "C", "C", "Si", "Si", "Si", "Si", "Si", "Si", "C", "C", "C", "C", "C", "C", "Si", "Si", "Si", "Si", "Si", "Si", "Pd", "Pd", "Pd", "Pd", "Pd", "B", "Pd", "B", "Pd", "Pd", "Pd", "B", "Pd", "Pd", "Pd", "B", "Pd", "B", "B", "Pd", "Pd", "Pd", "Pd", "B", "B", "Pd", "Pd", "Pd", "Pd", "B", "B", "Pd", "Pd", "Pd", "Pd", "B", "B", "Pd", "Pd", "Pd", "Pd"], "cartesian_positions_angstrom": [[0.949, 6.78, -15.876], [-3.35, 6.974, -15.869], [-1.041, 2.918, -15.841], [-2.371, 8.909, -15.851], [0.036, 4.794, -15.833], [3.272, 2.804, -15.704], [-1.406, 5.392, -14.492], [-1.042, 8.136, -14.421], [0.957, 1.504, -14.281], [1.098, 8.218, -14.293], [1.256, 4.485, -14.174], [3.372, 4.319, -14.163], [-3.904, 7.105, -12.797], [-0.888, 3.117, -12.755], [1.211, 6.923, -12.728], [-2.19, 8.741, -12.507], [2.907, 3.054, -12.473], [-1.345, 6.16, -12.04], [-1.505, 2.627, -10.491], [0.03, 10.623, -10.462], [1.503, 7.97, -10.467], [1.606, 2.66, -10.413], [0.014, 5.324, -10.357], [-1.552, 8.031, -10.312], [0.033, 3.541, -9.822], [1.566, 6.192, -9.804], [0.01, 8.865, -9.749], [1.513, 0.902, -9.718], [3.126, 3.556, -9.739], [-1.563, 6.214, -9.742], [1.55, 6.205, -7.89], [0.014, 3.543, -7.893], [0.009, 8.876, -7.868], [3.097, 3.55, -7.866], [1.529, 0.896, -7.852], [-1.541, 6.214, -7.859], [-1.528, 4.432, -7.265], [1.545, 4.434, -7.258], [0.01, 7.094, -7.255], [-1.531, 9.765, -7.24], [0.003, 1.786, -7.228], [-3.073, 7.104, -7.236], [-1.534, 9.766, -5.35], [0.002, 1.78, -5.344], [0.005, 7.099, -5.356], [-3.074, 7.102, -5.347], [1.54, 4.438, -5.358], [-1.534, 4.435, -5.359], [0.003, 8.875, -4.719], [1.54, 0.888, -4.717], [1.542, 6.213, -4.724], [-1.534, 6.212, -4.723], [3.077, 3.552, -4.719], [0.002, 3.555, -4.719], [0.0, 8.879, -2.832], [1.538, 0.888, -2.832], [1.538, 6.215, -2.832], [-1.538, 6.215, -2.832], [3.076, 3.552, -2.832], [0.0, 3.552, -2.832], [-3.076, 5.327, -2.209], [-1.538, 7.991, -2.209], [-1.538, 2.664, -2.209], [0.0, 5.327, -2.209], [0.0, 0.0, -2.209], [1.538, 2.664, -2.209], [-3.076, 5.327, -0.315], [-1.538, 7.991, -0.315], [-1.538, 2.664, -0.315], [0.0, 5.327, -0.315], [0.0, 0.0, -0.315], [1.538, 2.664, -0.315], [0.0, 8.879, 0.315], [1.538, 0.888, 0.315], [1.538, 6.215, 0.315], [-1.538, 6.215, 0.315], [3.076, 3.552, 0.315], [0.0, 3.552, 0.315], [0.0, 8.879, 2.203], [1.538, 0.888, 2.203], [1.538, 6.215, 2.203], [-1.538, 6.215, 2.203], [3.076, 3.552, 2.203], [0.0, 3.552, 2.203], [-1.538, 9.767, 2.826], [0.0, 1.776, 2.826], [0.0, 7.103, 2.826], [-3.076, 7.103, 2.826], [1.538, 4.44, 2.826], [-1.538, 4.44, 2.826], [-1.533, 9.757, 4.726], [0.005, 1.772, 4.71], [-0.008, 7.098, 4.728], [-3.079, 7.094, 4.737], [1.541, 4.433, 4.706], [-1.537, 4.44, 4.714], [-0.001, 8.867, 5.394], [1.538, 0.885, 5.361], [1.537, 6.21, 5.323], [-1.543, 6.207, 5.385], [3.085, 3.545, 5.332], [0.002, 3.548, 5.326], [1.546, 6.194, 7.192], [3.089, 3.55, 7.21], [0.001, 3.546, 7.201], [1.53, 0.895, 7.251], [-1.542, 6.188, 7.295], [-0.0, 8.856, 7.31], [-1.526, 2.659, 7.806], [1.544, 2.688, 7.826], [0.021, 5.303, 7.838], [-0.002, -0.0, 7.893], [-1.57, 7.979, 7.918], [1.543, 7.932, 7.918], [1.567, 2.994, 9.682], [2.862, 5.304, 9.682], [0.364, 5.251, 9.7], [0.06, 0.072, 9.78], [-1.794, 8.023, 9.788], [1.554, 7.551, 9.792], [2.99, 1.902, 11.126], [0.021, 2.006, 11.112], [-0.261, 7.006, 11.159], [-1.244, 4.463, 11.253], [-3.165, 6.753, 11.29], [-1.899, 6.239, 13.02], [1.224, 4.187, 12.975], [0.347, 2.318, 13.203], [-1.166, 8.257, 13.308], [1.5, 7.154, 13.257], [3.864, 3.18, 13.358], [1.468, 5.557, 14.582], [-3.281, 6.906, 14.629], [-0.691, 5.724, 14.612], [-1.01, 2.936, 14.676], [-0.807, 9.656, 14.768], [1.602, 1.81, 14.738], [-2.014, 6.3, 16.2], [0.265, 2.347, 16.272], [1.612, 7.039, 16.199], [3.922, 3.077, 16.305], [-0.998, 8.222, 16.284], [1.279, 4.248, 16.22], [-0.865, 9.638, 17.838], [1.426, 5.654, 17.776], [-0.723, 5.74, 17.777], [1.595, 1.778, 17.814], [-3.315, 6.859, 17.769], [-1.033, 2.874, 17.824], [-2.034, 6.302, 19.335], [0.287, 2.313, 19.366], [1.593, 7.059, 19.334], [3.934, 3.05, 19.389], [-1.055, 8.221, 19.368], [1.273, 4.24, 19.347], [-0.868, 9.582, 20.951], [1.447, 5.66, 20.894], [-0.728, 5.79, 20.908], [1.597, 1.727, 20.914], [-3.34, 6.882, 20.896], [-1.004, 2.889, 20.91]]}}], "notes_on_the_results": {"notes": ["the search could add or remove atoms at the chemical potentials given, as if from a reservoir, and the interface energy includes what that gained; had the two crystals been their only source, with pure elements left over, the same cells would give 1.85 J/m², or less if those elements reacted in turn"]}, "run_times": ["structure search with the learned potential PET-MAD, 2 runs (102 to 161 atoms): 471 to 683 s each on 16 vCPUs (AMD EPYC).", "r²SCAN relaxation in our DFT code, 2 runs (102 to 161 atoms): 225 to 565 s each on 16 vCPUs (AMD EPYC, Intel Xeon).", "r²SCAN single point in our DFT code (102 atoms): 218 s on 16 vCPUs (AMD EPYC).", "r²SCAN single point in our DFT code (161 atoms): 204 s on 16 vCPUs (AMD EPYC)."]}